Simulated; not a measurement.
{"material": "amorphous SiO₂/largely crystalline HfO₂ with an oxide layer of 50% Sn and 50% W, at 10.9×10¹⁴ cations/cm²", "family": "thinner and thicker dipole layers between amorphous silica and largely crystalline hafnia", "design": {"dopant": "W", "codopant": "Sn", "share": 50, "cations": 12}, "added_cations_1e14_per_cm2": {"Sn": 5.44, "W": 5.44}, "method": "Learned potentials made this structure. NEP89 quenched the two films, and PET-MAD relaxed them, and then, with every mass set to 25 u, melted the middle of the stack at 5000 K, held it at 3200 K for 4.5 ps, cooled it to 1400 K in 9 ps and then to 100 K, and relaxed it. r²SCAN at 500 eV (PAW, Γ point, dipole correction) then relaxed it for up to 12 steps, towards 0.12 eV/Å. Atoms tagged 0 stayed where the potentials put them, and those tagged 2 moved as one body. The undoped stacks' and crystalline oxides' values were calculated beforehand in the DFT code, with the same PAW files. A threshold shift is the vacuum step of a blank, which is the same stack with a layer of HfO₂, less this stack's. The blank's layer has as many cations as this one. What HSE06 adds to the blank is taken from a blank with eight. No cell was tested for whether bonds still join the silica to the hafnia.", "check_against_measurements": "At this dose the method failed its check. With La, Al and Y, mean shifts from the blank were 0.37 V off, where predicting no shift gives 0.29, though the three came out in the measured order. From the stack with no layer, which wasn't the check's zero, they were 0.20 V off. The measured values were interpolated or scaled from other doses, and the other elements and quantities are unchecked at this one. No measured shift was compared for Sn. No measured shift was compared for W.", "limits": "There is no silicon channel, gate metal or fixed charge, and the layer was put at the interface by hand. The potentials have no explicit long-range electrostatics. PET-MAD's energies favour large dipoles more than r²SCAN's do, so it probably exaggerates differences between layers. The slab's free faces can set its gap. The melt's height is fixed by an assumed volume for each oxide, which the added thickness mostly repeats.", "note": "This is one small glass. Its step scatters from glass to glass by 0.6 to 1.2 V, depending on the layer, so only the mean of many is a prediction. A state's shares are as the DFT code divides it among the atoms, and another division would give other shares.", "zero_of_the_shifts": "The blank only adds HfO₂ to HfO₂, which should shift nothing, yet its vacuum step lies 0.41 ± 0.05 V from that of the stack with no layer, for an unknown cause. So the zero of these shifts is unsure by about that much, and those from the blank were mostly more negative than the measured ones.", "threshold_shift_of_all_cells_V": {"mean": -0.424, "standard_error": 0.084, "cells": 115, "mean_from_the_stack_with_no_layer": -0.031}, "r2SCAN": {"vacuum_step_hafnia_less_silica_eV": -2.307, "slab_gap_eV": 2.65, "highest_filled_state_shares": {"Si": 0.0, "O": 0.96, "Hf": 0.02, "W": 0.0, "Sn": 0.02}, "lowest_empty_state_shares": {"Si": 0.0, "O": 0.35, "Hf": 0.06, "W": 0.59, "Sn": 0.0}, "threshold_shift_V": 0.336, "largest_force_left_eV_per_angstrom": 0.072, "dopants": {"Sn": {"effective_coordination_number": 5.33, "oxygen_bond_angstrom": 2.037, "share_of_its_oxygens_on_Si": 0.04, "share_of_its_oxygens_on_Hf": 0.58}, "W": {"effective_coordination_number": 5.08, "oxygen_bond_angstrom": 1.871, "share_of_its_oxygens_on_Si": 0.09, "share_of_its_oxygens_on_Hf": 0.59}}, "Si_O_Si_bridges": 46, "oxygens_on_one_Si": 4, "O_O_bonds": 0}, "structure_from_the_learned_potentials": {"cell_angstrom": [10.5, 10.5, 32.0], "elements": "Si O Si O O Si Si O Si O O O O Si O Si O O O O Si O Si O O Si Si Si O O O O Si O O Si O O O Si O O O Si O Si O O O O O O O Si Si O O O O O O O Si Si Si O Si O O Si O O O Hf O O O Hf Hf O Hf O O O O O O O O O O Hf O O O Hf O O O Hf O O O O O Hf O O O Hf O Hf O Hf Hf O Hf O O O O O Hf Hf O Hf Hf O O O Hf O Hf Hf O O Hf O O O Hf O Hf Hf O O W O O O W Sn O O W O O O O Sn O O O Sn Sn O O O O Sn Sn O W O W O O W O O O O O O O O", "tags": "000011000110111111111010000111101010110101001101010011001110000000001100122111212212122122211111112122112221221221221211122211112212211221222111111111111111111111111111111111111111111111", "positions_angstrom": [[4.75, 7.036, 8.758], [2.42, 5.132, 6.013], [0.911, 1.338, 6.278], [9.968, 1.146, 5.508], [8.599, 0.583, 12.081], [7.21, 5.574, 9.364], [4.015, 5.354, 6.39], [6.361, 6.863, 8.968], [9.177, 10.267, 5.942], [10.238, 7.398, 9.987], [5.849, 0.684, 11.979], [8.077, 5.046, 8.111], [10.357, 2.617, 11.928], [4.549, 1.446, 11.31], [6.222, 4.494, 10.033], [2.312, 10.396, 12.559], [3.875, 5.309, 13.03], [2.312, 10.212, 14.136], [4.582, 1.045, 9.708], [1.932, 8.754, 9.821], [1.63, 4.871, 9.378], [4.184, 5.686, 7.999], [2.842, 7.963, 10.952], [8.884, 2.545, 8.223], [4.571, 6.675, 5.602], [6.017, 2.934, 6.365], [1.333, 4.062, 6.606], [7.273, 1.227, 11.41], [2.097, 6.748, 11.756], [9.954, 8.816, 15.022], [3.144, 9.128, 11.991], [9.097, 10.41, 7.582], [10.478, 3.996, 12.788], [2.568, 8.235, 5.621], [4.813, 3.025, 11.555], [8.727, 3.839, 7.25], [0.745, 0.086, 12.128], [7.158, 1.045, 9.776], [7.56, 3.459, 6.161], [9.78, 5.959, 10.649], [10.188, 4.301, 6.613], [7.412, 2.82, 11.706], [1.618, 2.688, 5.772], [0.97, 7.788, 8.974], [1.827, 6.394, 8.864], [10.086, 1.055, 11.571], [4.386, 8.223, 7.698], [2.583, 4.511, 10.638], [6.209, 0.022, 7.617], [9.973, 0.811, 9.987], [0.701, 8.116, 7.439], [10.209, 9.089, 5.421], [9.02, 4.209, 16.735], [2.566, 5.207, 12.136], [6.171, 10.5, 5.987], [0.667, 1.459, 7.877], [8.196, 6.016, 10.531], [5.435, 7.174, 14.447], [4.158, 7.364, 10.22], [5.818, 1.536, 5.526], [7.659, 10.104, 5.411], [1.819, 3.884, 8.128], [4.148, 8.184, 6.076], [5.887, 1.155, 8.727], [1.2, 8.951, 6.135], [4.926, 4.071, 5.973], [9.696, 1.158, 8.467], [5.078, 9.391, 5.486], [0.053, 4.801, 9.797], [6.191, 3.88, 11.53], [1.77, 10.483, 6.147], [5.759, 2.565, 7.936], [0.59, 4.489, 19.003], [4.284, 2.52, 26.164], [0.284, 9.523, 24.576], [6.555, 8.35, 19.923], [6.587, 2.672, 21.079], [5.12, 9.529, 22.557], [6.95, 7.769, 25.062], [8.505, 9.502, 21.372], [4.287, 6.018, 26.163], [3.141, 0.77, 26.586], [9.364, 0.97, 22.645], [5.583, 7.768, 26.534], [4.853, 8.788, 17.29], [0.286, 6.022, 24.576], [5.535, 9.522, 24.578], [5.561, 6.016, 17.789], [0.332, 4.269, 26.531], [8.06, 2.519, 24.773], [8.063, 6.02, 24.771], [5.587, 2.543, 19.209], [4.044, 7.763, 22.795], [7.808, 9.29, 17.339], [4.183, 4.195, 22.58], [5.051, 5.934, 22.469], [0.397, 6.69, 16.842], [2.203, 8.16, 19.363], [8.391, 4.27, 26.584], [0.076, 5.963, 22.459], [5.532, 2.521, 24.577], [3.143, 7.77, 26.585], [1.377, 0.88, 22.948], [1.549, 7.697, 22.896], [0.281, 2.518, 24.573], [9.536, 2.518, 26.16], [3.14, 4.27, 26.589], [0.373, 1.597, 15.156], [5.582, 4.269, 26.533], [9.539, 9.519, 26.164], [9.437, 7.662, 22.699], [9.536, 6.018, 26.161], [0.334, 0.771, 26.533], [8.588, 0.595, 17.832], [1.699, 4.27, 25.06], [2.813, 9.521, 24.774], [2.586, 0.782, 21.284], [5.535, 6.019, 24.576], [5.729, 3.412, 17.338], [6.607, 7.88, 22.846], [1.279, 4.324, 22.968], [8.393, 0.772, 26.588], [4.286, 9.52, 26.163], [6.949, 0.77, 25.062], [9.048, 2.803, 20.904], [1.019, 6.369, 18.67], [7.838, 7.588, 21.261], [1.537, 4.332, 13.043], [2.81, 2.521, 24.775], [2.814, 6.019, 24.774], [5.112, 2.466, 22.495], [5.583, 0.771, 26.535], [1.699, 0.769, 25.059], [10.188, 9.594, 22.591], [1.076, 9.576, 21.152], [8.061, 9.52, 24.78], [1.701, 7.77, 25.06], [6.582, 0.58, 22.606], [8.392, 7.767, 26.588], [0.334, 7.771, 26.532], [6.949, 4.27, 25.06], [1.344, 2.446, 20.881], [8.045, 0.964, 21.049], [0.104, 2.677, 22.457], [4.209, 1.898, 20.692], [3.727, 6.435, 20.839], [7.857, 4.323, 21.255], [3.132, 1.169, 11.994], [4.016, 0.73, 22.898], [10.174, 2.109, 17.564], [5.36, 5.485, 14.28], [7.191, 4.846, 17.33], [1.133, 6.53, 20.84], [3.643, 9.446, 21.062], [3.931, 4.595, 17.546], [6.542, 5.836, 21.116], [2.871, 5.974, 17.886], [4.186, 4.868, 15.681], [7.398, 4.134, 19.329], [9.463, 8.019, 16.822], [10.03, 7.966, 18.962], [9.932, 5.402, 12.174], [4.869, 0.466, 15.423], [0.839, 10.159, 15.401], [0.68, 9.631, 19.138], [10.361, 9.969, 17.273], [7.972, 6.738, 17.378], [9.676, 3.699, 14.191], [7.148, 1.107, 19.108], [1.192, 2.647, 18.84], [6.405, 7.856, 18.04], [6.337, 4.947, 12.719], [2.614, 7.753, 21.251], [6.784, 4.217, 22.896], [4.165, 10.4, 16.863], [8.174, 1.658, 15.966], [2.661, 3.259, 17.484], [9.555, 2.752, 15.793], [4.355, 4.166, 19.29], [4.586, 1.061, 18.152], [2.381, 10.104, 16.735], [9.259, 4.338, 22.674], [9.578, 0.427, 19.576], [1.92, 0.738, 19.176], [6.769, 4.966, 15.323], [8.968, 5.848, 20.855]]}, "structure_after_r2SCAN": {"cell_angstrom": [10.5, 10.5, 32.0], "elements": "Si O Si O O Si Si O Si O O O O Si O Si O O O O Si O Si O O Si Si Si O O O O Si O O Si O O O Si O O O Si O Si O O O O O O O Si Si O O O O O O O Si Si Si O Si O O Si O O O Hf O O O Hf Hf O Hf O O O O O O O O O O Hf O O O Hf O O O Hf O O O O O Hf O O O Hf O Hf O Hf Hf O Hf O O O O O Hf Hf O Hf Hf O O O Hf O Hf Hf O O Hf O O O Hf O Hf Hf O O W O O O W Sn O O W O O O O Sn O O O Sn Sn O O O O Sn Sn O W O W O O W O O O O O O O O", "tags": "000011000110111111111010000111101010110101001101010011001110000000001100122111212212122122211111112122112221221221221211122211112212211221222111111111111111111111111111111111111111111111", "positions_angstrom": [[4.75, 7.036, 8.758], [2.42, 5.132, 6.013], [0.911, 1.338, 6.278], [9.968, 1.146, 5.508], [8.578, 0.601, 12.085], [7.205, 5.57, 9.356], [4.015, 5.354, 6.39], [6.361, 6.863, 8.968], [9.177, 10.267, 5.942], [10.216, 7.413, 9.953], [5.817, 0.706, 11.974], [8.077, 5.046, 8.111], [10.312, 2.658, 11.968], [4.532, 1.472, 11.28], [6.21, 4.5, 10.029], [2.297, 10.459, 12.563], [3.873, 5.315, 13.055], [2.389, 10.419, 14.157], [4.572, 1.052, 9.691], [1.919, 8.76, 9.833], [1.626, 4.872, 9.375], [4.184, 5.686, 7.999], [2.837, 7.99, 10.966], [8.884, 2.545, 8.223], [4.571, 6.675, 5.602], [6.017, 2.934, 6.365], [1.333, 4.062, 6.606], [7.251, 1.233, 11.409], [2.108, 6.766, 11.766], [10.055, 9.324, 15.11], [3.085, 9.146, 12.04], [9.097, 10.41, 7.582], [10.469, 4.068, 12.761], [2.568, 8.235, 5.621], [4.799, 3.047, 11.556], [8.727, 3.839, 7.25], [0.717, 0.145, 12.193], [7.15, 1.052, 9.78], [7.56, 3.459, 6.161], [9.77, 5.981, 10.61], [10.188, 4.301, 6.613], [7.394, 2.829, 11.707], [1.618, 2.688, 5.772], [0.97, 7.788, 8.974], [1.83, 6.399, 8.878], [10.058, 1.09, 11.587], [4.386, 8.223, 7.698], [2.568, 4.524, 10.651], [6.209, 0.022, 7.617], [9.978, 0.848, 10.002], [0.701, 8.116, 7.439], [10.209, 9.089, 5.421], [9.104, 4.683, 16.693], [2.565, 5.228, 12.145], [6.171, 10.5, 5.987], [0.667, 1.459, 7.877], [8.188, 6.008, 10.527], [5.44, 7.403, 14.065], [4.153, 7.396, 10.221], [5.818, 1.536, 5.526], [7.659, 10.104, 5.411], [1.819, 3.884, 8.128], [4.148, 8.184, 6.076], [5.887, 1.155, 8.727], [1.2, 8.951, 6.135], [4.926, 4.071, 5.973], [9.696, 1.158, 8.467], [5.078, 9.391, 5.486], [0.043, 4.808, 9.779], [6.181, 3.889, 11.524], [1.77, 10.483, 6.147], [5.759, 2.565, 7.936], [0.725, 5.034, 19.059], [4.378, 3.108, 26.229], [0.377, 10.112, 24.641], [6.691, 8.865, 19.89], [6.694, 3.246, 21.131], [5.211, 10.123, 22.638], [7.044, 8.358, 25.126], [8.57, 10.076, 21.464], [4.38, 6.607, 26.228], [3.234, 1.359, 26.651], [9.471, 1.547, 22.714], [5.677, 8.357, 26.598], [5.125, 9.386, 17.04], [0.38, 6.61, 24.64], [5.628, 10.111, 24.642], [5.67, 6.556, 17.766], [0.425, 4.858, 26.595], [8.154, 3.108, 24.837], [8.156, 6.608, 24.835], [5.701, 3.088, 19.263], [4.128, 8.353, 22.882], [7.956, 9.806, 17.421], [4.292, 4.789, 22.675], [5.158, 6.523, 22.54], [0.526, 7.222, 16.922], [2.336, 8.726, 19.434], [8.484, 4.858, 26.648], [0.172, 6.54, 22.52], [5.625, 3.109, 24.642], [3.236, 8.359, 26.65], [1.484, 1.472, 23.014], [1.654, 8.284, 22.965], [0.374, 3.107, 24.638], [9.629, 3.107, 26.225], [3.233, 4.859, 26.653], [0.535, 2.06, 15.263], [5.675, 4.857, 26.598], [9.632, 10.107, 26.229], [9.527, 8.227, 22.756], [9.629, 6.607, 26.226], [0.428, 1.359, 26.598], [8.723, 1.096, 17.94], [1.793, 4.858, 25.125], [2.906, 10.109, 24.838], [2.688, 1.359, 21.348], [5.628, 6.608, 24.641], [5.853, 3.928, 17.396], [6.689, 8.468, 22.889], [1.372, 4.907, 23.033], [8.486, 1.36, 26.653], [4.38, 10.109, 26.227], [7.043, 1.358, 25.127], [9.166, 3.379, 20.96], [1.157, 6.91, 18.736], [7.932, 8.163, 21.294], [1.527, 4.362, 13.054], [2.903, 3.109, 24.84], [2.907, 6.607, 24.838], [5.219, 3.056, 22.555], [5.676, 1.36, 26.6], [1.792, 1.358, 25.123], [10.269, 10.161, 22.658], [1.178, 10.13, 21.24], [8.155, 10.109, 24.844], [1.794, 8.358, 25.124], [6.676, 1.178, 22.685], [8.486, 8.356, 26.652], [0.427, 8.36, 26.596], [7.042, 4.858, 25.124], [1.447, 3.012, 20.936], [8.154, 1.545, 21.12], [0.212, 3.251, 22.514], [4.315, 2.472, 20.758], [3.848, 7.014, 20.908], [7.969, 4.903, 21.284], [3.095, 1.199, 11.915], [4.112, 1.318, 22.97], [10.28, 2.633, 17.658], [5.402, 5.716, 14.185], [7.293, 5.368, 17.292], [1.259, 7.095, 20.911], [3.752, 10.015, 21.132], [4.037, 5.123, 17.578], [6.645, 6.417, 21.185], [2.986, 6.506, 17.923], [4.257, 5.313, 15.715], [7.521, 4.721, 19.38], [9.588, 8.542, 16.902], [10.144, 8.496, 19.045], [9.969, 5.478, 12.14], [4.886, 1.27, 15.431], [0.98, 10.625, 15.467], [0.802, 10.165, 19.226], [10.518, 10.481, 17.36], [8.081, 7.251, 17.354], [9.619, 3.915, 14.163], [7.288, 1.671, 19.182], [1.316, 3.19, 18.888], [6.515, 8.381, 18.009], [6.344, 4.972, 12.708], [2.731, 8.324, 21.332], [6.896, 4.78, 22.945], [4.322, 11.005, 16.839], [8.287, 2.058, 16.058], [2.788, 3.757, 17.552], [9.647, 3.166, 15.849], [4.479, 4.715, 19.327], [4.751, 1.544, 18.228], [2.539, 10.718, 16.778], [9.361, 4.923, 22.724], [9.707, 0.957, 19.687], [2.031, 1.285, 19.255], [6.823, 5.403, 15.301], [9.075, 6.422, 20.888]]}, "run_times": ["melt and quench of 2 cells with the learned potential PET-MAD, 64 runs (186 atoms): 2,515 to 9,291 s each on 4 vCPUs (AMD EPYC, Intel Xeon).", "r²SCAN relaxation, 127 runs (186 atoms): 167 to 864 s each on 16 vCPUs (AMD EPYC, Intel Xeon).", "HSE06 single point, 4 runs (186 atoms): 613 to 890 s each on 16 vCPUs (AMD EPYC)."]}